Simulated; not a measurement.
{"formula": "Ra3MnTa2O9", "space_group": "P-3m1", "property": "effective masses", "method": {"name": "r²SCAN+U without spin–orbit coupling or phonons, as the bare bands' conductivity masses, averaged over each edge's carriers at 300 K", "program": "The DFT code and BoltzTraP2 26.3.1", "known_error": "We have no test on magnets, whose masses depend strongly on the functional and the U."}, "notes": ["A carrier's mass is the harmonic mean over directions.", "The distance to the next band is the least at one k-point, among the states within 0.1 eV of the edge.", "The masses are averaged over magnetic domains.", "Spin–orbit coupling on its heavy atoms can change the masses markedly.", "The moments are held in their order, which a real crystal may have lost at 300 K. Another order, even of nearly the same energy, can halve or double a heavy mass.", "These masses can depend strongly on the U, and with the same U two codes differed by a quarter in one of our tests. Real carriers in such a crystal may hop as small polarons, which are left out.", "The remaining notes are on the crystal's structure and ground state.", "Nearly all the compounds of Ra from which the hull is built are copies of like elements' compounds, so a missing competing phase is likelier than usual.", "In our tests on oxides of divalent Mn or Ni, the gap in r²SCAN with a U was mostly too narrow, by up to 1.8 eV.", "r²SCAN+U can choose the wrong magnetic order, or give one to a crystal that really has none."], "values": {"electron_mass_mₑ": 1.2, "electron_masses_by_direction_mₑ": {"in the ab plane": 1.0, "along c": 2.2}, "electron_density_of_states_mass_mₑ": 1.2, "effective_density_of_conduction_states_at_300_K_per_cm3": 3.5e+19, "distance_to_the_next_conduction_band_of_its_spin_eV": 0.11, "hole_mass_mₑ": 1.7, "hole_masses_by_direction_mₑ": {"in the ab plane": 1.7, "along c": 1.8}, "hole_density_of_states_mass_mₑ": 6.2, "effective_density_of_valence_states_at_300_K_per_cm3": 3.9e+20, "distance_to_the_next_valence_band_of_its_spin_eV": 0.0}, "structure": {"cell": {"a": 5.902, "c": 7.262}, "sites": [["Ra", "1a", 0, 0, 0], ["Ra", "2d", "1/3", "2/3", 0.337], ["Mn", "1b", 0, 0, 0.5], ["Ta", "2d", "1/3", "2/3", 0.828], ["O", "3e", 0.5, 0, 0], ["O", "6i", 0.1757, 0.8243, 0.6817]], "relaxed_in": "r²SCAN+U (U = 1.7 eV on Mn)", "starting_structure": "a guess, made by putting other elements into another crystal's structure, with its cell estimated from like compounds, by learned potentials and a fit to DFT's volumes"}, "ground_state": {"method": "r²SCAN+U", "program": "dft", "energy_above_hull_meV_per_atom": 0, "magnetic_order": "antiferromagnetic"}, "notes_on_the_results": {"notes": ["The magnetic cell is twice as large as the crystal's primitive cell. That folds the bands, so the next band can be the same one, brought from another wavevector."]}, "run_times": {"this_property": ["r²SCAN+U single point with band energies, 6 runs (30 atoms, 120 k-points, spin-polarised): from 76 s (bands at 68 k-points) to 8.8 min (bands at 320 k-points) on 16 vCPUs, summing to 29 min.", "BoltzTraP2, band interpolation and Boltzmann transport (30 atoms, 12 bands, 607 irreducible k-points): 17 s on 4 vCPUs (AMD EPYC).", "Together these used 7.8 vCPU-hours."]}}